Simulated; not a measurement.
{"reaction": "[Ca(NO₃)(H₂O)₆]⁺ ⇌ [Ca(NO₃)(OH)(H₂O)₄] + H₂O + H⁺", "what": "Loss of a proton from Ca(II) with 1 × nitrate, at a net charge of +1", "ligand": {"name": "nitrate", "as_a_neutral_molecule": "HNO₃", "SMILES_without_its_movable_protons,_and_with_its_donors_numbered": "[O-:1][N+]([O-:2])=[O:3]"}, "about": "An equilibrium in water at 25 °C and infinite dilution, of the sort that decides what wet etches, cleans and polishes dissolve and keep in solution. A complex here has one central atom, and is given in its lowest form found, with whatever number of bound waters that has. Ions and ligands are crossed to fill series, so many of these species would really precipitate, polymerise or react further, or form too slowly to be seen, and none of that is considered.", "series": ["Loss of a proton from M(II) with 1 × nitrate, at a net charge of +1", "Loss of a proton from Ca(II) with 1 × L, at a net charge of +1", "Loss of a proton from Ca(II) with n × nitrate, at a net charge of +2 − n", "Loss of a proton from Ca(II) with 1 × nitrate, at a net charge of q"], "method": {"solvent": "There are two models of the water, both inside a continuum. The fuller one gives each solute 12 explicit outer waters, beyond any that are bound to its centre. The other has no outer waters. The continuum has no hydrogen bonds, and hydrates small or highly charged ions too weakly, so without outer waters a reaction that neutralises charge is often too favourable by many powers of ten.", "structures": "The learned potential OrbMol-v2, with a cheap continuum and corrections from DFT, searched the number of bound waters, the donors, the protons' places, the shape and the conformation. The lowest forms were then relaxed in B3LYP-D4 by PySCF, in C-PCM water with SMD's radii, with def2-SVP on H to F, def2-TZVP on heavier atoms (less the main groups' f functions), and diffuse functions on N, chalcogens and halogens. They were ranked by their free energy in ωB97M-V, the main method, less 8 kJ/mol for each bound water, which is our estimate of its gain from outer waters. The lowest was given outer waters, as were any close second and any likely form with one or two more bound waters, which may last only among outer ones. The lowest of those was then taken, by that method and the potential's vibrations, or by DFT's own where those were in doubt. It's used in every method. The model with no outer waters uses the form from which that cluster was begun, which needn't be its own lowest. Except under its clusters, a species is described below as it is with no outer waters.", "outer_waters": "The learned potential searched about 250 arrangements of the outer waters on that form, and B3LYP-D4 relaxed the whole of the likeliest cluster in which the solute keeps its protons and ligands. Its vibrations are from one-sided differences of DFT's forces, less the potential's estimate of their anharmonic error. A solute X has the chemical potential of X(H₂O)₁₂, less that of (H₂O)₁₂ at a twelfth of the liquid's concentration. One minimum so stands for the liquid's many arrangements. Bound waters may come off as it relaxes, which leaves more than 12 outer ones, and those further ones are subtracted at water's own chemical potential. The solute's conformation isn't searched again among the waters, so it may keep an inner hydrogen bond that they would really open. A free ligand, or an ion with only water's ligands, usually has the mean of two or three independent searches. Any CCSD(T) value with outer waters is ωB97M-V's, plus what CCSD(T) changes in the reaction without them, in which each proton is for this counted as H₃O⁺ less H₂O. There is none if a species has another form among the waters.", "free_energies": "All methods share the terms for nuclear motion: a rigid rotor with B3LYP-D4's unscaled harmonic vibrations, from differences of its forces, with Grimme's free-rotor entropy for modes under about 100 cm⁻¹. Small imaginary wavenumbers, which waters' nearly free turns often give, count as real. The terms include the spin's multiplicity and the symmetry number, which for a complex and its clusters is that of its donors on the nearest ideal polyhedron, halved if it's chiral and its ligand isn't. A linear complex has the whole molecule's, if that is larger. Other forms, conformers and orbital degeneracy aren't counted. Solutes are at 1 mol/L, and water is the pure liquid.", "energies": "Final energies are single points by PySCF, in the def2-TZVPD basis with density fitting, in SMD's continuum of water at 25 °C, with SMD18's radii for Br and I and at least 2 Å for each metal. Elements past Kr have def2's scalar-relativistic core potentials, and there is no other relativity, no spin–orbit coupling and no counterpoise correction. The second continuum is C-PCM, with 1.2 times the van der Waals radii (1.32 Å for H, and at least 2.4 Å for metals) and no surface tensions. The values in a vacuum are on the same structures. There most ions with two or more negative charges don't bind their last electrons, which only the basis holds in.", "water": "With outer waters, a water molecule's chemical potential is the step from (H₂O)₁₂ to (H₂O)₁₃, by the means of about 16 searches of each. Without them, it's that of one molecule in the continuum, at 55.34 mol/L.", "protons": "With outer waters, the proton's chemical potential is calculated, as the step from (H₂O)₁₂ to H⁺(H₂O)₁₂. Without them it isn't calculated: its hydration free energy is −1112.5 kJ/mol, which Tissandier and colleagues derived from measurements (as given by Kelly, Cramer and Truhlar, J. Phys. Chem. B 111, 408).", "properties": "Charges, spins and Wiberg's bond orders are of ωB97M-V's orbitals in SMD, in intrinsic atomic orbitals that are built on the free atoms' Hartree–Fock orbitals. The frontier levels are that calculation's too, where the lowest empty one is often a diffuse state, and the dipole is about the centre of mass.", "tests": "Of 464 species that were searched again with twice the starts, 13 came out over 14 kJ/mol lower with outer waters, which is 2.5 powers of ten in a constant, and 13 as much higher. The largest fall was 25 kJ/mol. Of 925 searches of outer waters on ions that had several, 1 ended over 25 kJ/mol above their middle one, or the lower of two. Such a stray is left out, but wouldn't be noticed in a complex with a ligand, which nearly always has only one. In 189 reactions with no outer waters, ωB97M-V/def2-QZVPPD was 2.9 kJ/mol from the main method on average (4.2% of their free energies' mean size). In 189 reactions with no outer waters, ωB97M-V by Psi4 was 0.9 kJ/mol from the main method on average (1.3% of their free energies' mean size).", "runs": "The runs below include those on rival forms, whose warnings needn't apply to the forms that are used."}, "results": [{"model": "with 12 outer waters", "equation": "[Ca(NO₃)(H₂O)₆]⁺ ⇌ [Ca(NO₃)(OH)(H₂O)₄] + H₂O + H⁺", "known_error": "Against 183 pKa values of complexes and oxoacids that were measured, or follow from measured constants, ωB97M-V's values with 12 outer waters were 1.6 powers of ten off on average (26% of their mean size), with a mean error of −0.3. The other methods' average misses were: PBE0-D3(BJ) 2.2, r²SCAN-D4 2.6, CCSD(T) 2.1 (on 81). Between like-charged cases that differ only in the ion or the ligand, the 1548 changes were off by 55% of their measured mean size, and 90% of the 1221 of a power of ten or more had the right sign. Within one oxidation state, the 563 changes were off by 80% of their measured mean size, and 85% of the 362 of a power of ten or more had the right sign. The check of ωB97M-V, whose marks were 2 powers of ten, 50% and 85%, was missed. For the 50 with this case's charges, the mean error was −0.1, with a standard deviation of 2.5. For the 6 with this ion, the mean error was −1.4, with a standard deviation of 2.6. Too few have this ligand to give an error for those.", "scatter": "Independent searches of one solute's outer waters scatter by about 6 kJ/mol, which here is a standard deviation of about 1.4 in the value.", "pKa": {"ωB97M-V": 14.0, "PBE0-D3(BJ)": 9.9, "r²SCAN-D4": 10.7}, "agreement": "The 3 methods agree in sign, and span 4.1, or 29% of ωB97M-V's value. They share the structures and the model of the water, whose errors aren't in that spread."}, {"model": "with no outer waters", "equation": "[Ca(NO₃)(H₂O)₆]⁺ ⇌ [Ca(NO₃)(OH)(H₂O)₅] + H⁺", "known_error": "Against 184 pKa values of complexes and oxoacids that were measured, or follow from measured constants, ωB97M-V's values with no outer waters were 3.7 powers of ten off on average (61% of their mean size), with a mean error of −1.6. The other methods' average misses were: PBE0-D3(BJ) 3.7, r²SCAN-D4 3.6, LC-ωPBE-D3(BJ) 3.8, CCSD(T) 4.3 (on 98). Between like-charged cases that differ only in the ion or the ligand, the 1583 changes were off by 91% of their measured mean size, and 87% of the 1256 of a power of ten or more had the right sign. Within one oxidation state, the 564 changes were off by 118% of their measured mean size, and 85% of the 363 of a power of ten or more had the right sign. The check of ωB97M-V, whose marks were 2 powers of ten, 50% and 85%, was missed. For the 50 with this case's charges, the mean error was −2.6, with a standard deviation of 3.1. For the 6 with this ion, the mean error was −0.5, with a standard deviation of 2.7. Too few have this ligand to give an error for those.", "pKa": {"ωB97M-V": 16.1, "PBE0-D3(BJ)": 17.4, "r²SCAN-D4": 16.6, "LC-ωPBE-D3(BJ)": 18.5}, "agreement": "The 4 methods agree in sign, and span 2.4, or 15% of ωB97M-V's value. They share the structures and the model of the water, whose errors aren't in that spread.", "in_another_continuum": {"ωB97M-V in C-PCM": 15.3}}], "free_energy's_parts_kJ_per_mol": {"ωB97M-V energy in a vacuum": 1027.2, "ωB97M-V SMD solvation": 222.5, "the protons' cited hydration": -1112.5, "B3LYP-D4 nuclear motion, with spin and symmetry": -45.5, "total with no outer waters": 91.7, "ωB97M-V change to the model with outer waters": -11.9, "total with 12 outer waters": 79.8}, "species": [{"species": "[Ca(NO₃)(H₂O)₆]⁺", "spin": "singlet", "coordination_number": 8, "shape": "distorted dodecahedral", "bonds_to_the_centre": [{"donor": "O of NO₃", "B3LYP-D4_lengths_Å": [2.497, 2.597], "ωB97M-V_bond_orders": [0.06, 0.05]}, {"donor": "H₂O", "B3LYP-D4_lengths_Å": [2.418, 2.444, 2.446, 2.447, 2.448, 2.466], "ωB97M-V_bond_orders": [0.06, 0.06, 0.05, 0.06, 0.05, 0.05]}], "ωB97M-V_charges_e": {"Ca": 1.75, "NO₃": -0.93, "H₂O, on average": 0.03}, "most_positive_proton": {"on": "O", "ωB97M-V_charge_e": 0.427, "B3LYP-D4_bond_length_Å": 0.97}, "ωB97M-V_levels_eV": {"highest filled": -10.458, "lowest empty": 0.4}, "ωB97M-V_dipole_D": 15.87, "ωB97M-V_SMD_solvation_energy_kJ_per_mol": -383.0, "B3LYP-D4_zero_point_energy_kJ_per_mol": 412.6, "symmetry_number": 1, "searched": {"relaxations by the learned potential": 528, "constitutions ranked by DFT": 40, "forms that DFT began to relax": 10}, "other_forms": [{"form": "[Ca(NO₃)(H₂O)₇]⁺", "spin": "singlet", "shape": "dodecahedral", "donors": {"O of NO₃": 1, "H₂O": 7}, "free_energy_above_it_with_no_outer_waters_kJ_per_mol": {"ωB97M-V": 9.4, "PBE0-D3(BJ)": 9.9, "r²SCAN-D4": 7.3, "LC-ωPBE-D3(BJ)": 13.9}}, {"form": "[Ca(NO₃)(H₂O)₅]⁺", "spin": "singlet", "shape": "pentagonal bipyramidal", "donors": {"O of NO₃": 2, "H₂O": 5}, "free_energy_above_it_with_no_outer_waters_kJ_per_mol": {"ωB97M-V": -2.7, "PBE0-D3(BJ)": -6.5, "r²SCAN-D4": -0.4, "LC-ωPBE-D3(BJ)": -8.2}}], "B3LYP-D4_harmonic_wavenumbers_cm⁻¹": "23 28 34 53 59 79 86 94 101 103 109 111 120 128 135 139 142 150 159 170 176 188 199 203 225 236 243 246 257 261 287 289 300 380 398 404 417 424 433 727 750 832 1106 1348 1457 1574 1579 1581 1583 1584 1589 3767 3767 3768 3768 3769 3772 3842 3843 3844 3845 3845 3850", "B3LYP-D4_atoms_Å": "Ca 0.000 0.000 0.000; O 2.362 -0.807 -0.053; N 2.206 -1.795 -0.825; O 1.042 -2.034 -1.234; O 3.165 -2.496 -1.163; O 0.471 0.812 -2.260; O -0.867 -1.932 1.220; O -1.910 -0.696 -1.360; O 1.036 2.212 0.159; O 0.748 0.289 2.332; O -1.865 1.255 0.889; H -2.699 -1.055 -0.924; H -2.765 0.897 0.944; H 0.186 -0.016 3.061; H 1.297 1.290 -2.433; H 0.878 2.914 -0.490; H -1.106 -2.741 0.740; H 1.060 2.660 1.019; H 0.365 0.216 -3.017; H -0.394 -2.238 2.009; H 1.642 -0.008 2.566; H -1.768 -1.272 -2.127; H -1.770 1.826 1.667", "forms_compared_with_outer_waters": {"about": "Each is from its own search, and as DFT left it. Their free energies are by ωB97M-V and the learned potential's vibrations, and are unsure by about 10 kJ/mol. ", "forms": [{"form": "[Ca(NO₃)(H₂O)₆]⁺", "spin": "singlet", "shape": "dodecahedral", "donors": {"O of NO₃": 2, "H₂O": 6}, "free_energy_kJ_per_mol": 0}, {"form": "[Ca(NO₃)(H₂O)₇]⁺", "spin": "singlet", "shape": "dodecahedral", "donors": {"O of NO₃": 1, "H₂O": 7}, "free_energy_kJ_per_mol": 2}]}, "its_clusters_with_outer_waters": [{"hydrogen_bonds_given_to_the_outer_waters": 11, "hydrogen_bonds_taken_from_them": 4, "ωB97M-V_charge_on_them_e": 0.43, "B3LYP-D4_bonds_to_the_centre_Å": {"O of NO₃": [2.53, 2.608], "H₂O": [2.445, 2.453, 2.462, 2.469, 2.47, 2.488]}, "ωB97M-V_chemical_potential_less_that_with_no_outer_waters_kJ_per_mol": 0.1}], "the_first_cluster's_B3LYP-D4_atoms_Å": "Ca 0.000 0.000 0.000; O 1.947 -1.584 0.317; N 1.576 -2.502 -0.469; O 0.546 -2.274 -1.156; O 2.192 -3.561 -0.554; O 0.239 0.591 -2.368; O -1.110 -1.598 1.480; O -2.071 -0.507 -1.244; O 2.027 1.433 -0.160; O 0.512 0.621 2.327; O -1.340 2.048 0.332; H -2.873 -0.065 -0.890; H -2.256 1.956 0.000; H -0.122 1.233 2.755; H 0.481 1.489 -2.705; H 1.734 2.366 -0.226; H -1.517 -2.421 1.107; H 2.566 1.382 0.657; H -0.668 0.426 -2.674; H -0.550 -1.900 2.237; H 1.413 0.957 2.506; H -2.353 -1.399 -1.546; H -1.461 2.216 1.302; O -3.210 -0.119 2.438; H -2.471 -0.711 2.140; H -3.773 -0.658 3.013; O -3.951 1.020 0.055; H -4.897 1.136 -0.117; H -3.873 0.610 0.950; O -2.224 -3.861 0.470; H -3.041 -4.104 0.930; H -2.501 -3.641 -0.452; O -1.684 2.101 3.019; H -2.349 1.376 3.016; H -2.023 2.819 3.603; O -2.613 4.119 4.656; H -1.915 4.499 5.212; H -2.966 4.876 4.161; O 3.058 -1.713 2.802; H 3.796 -2.312 2.990; H 2.830 -1.854 1.857; O 0.970 3.117 -3.144; H 0.340 3.547 -3.742; H 0.807 3.522 -2.259; O 0.578 3.807 -0.537; H -0.220 3.319 -0.220; H 0.564 4.673 -0.104; O 0.465 -2.508 3.553; H 0.216 -2.084 4.388; H 1.396 -2.230 3.396; O -2.739 -3.062 -2.096; H -1.979 -3.397 -2.638; H -3.545 -3.267 -2.593; O -0.406 -3.869 -3.231; H -0.172 -3.440 -4.069; H 0.082 -3.366 -2.543; O 3.258 1.017 2.350; H 3.871 1.532 2.895; H 3.377 0.074 2.608"}, {"species": "[Ca(NO₃)(OH)(H₂O)₅]", "spin": "singlet", "coordination_number": 7, "shape": "distorted pentagonal bipyramidal", "opposite_each_other": ["H₂O and H₂O"], "bonds_to_the_centre": [{"donor": "O of NO₃", "B3LYP-D4_lengths_Å": [2.499], "ωB97M-V_bond_orders": [0.06]}, {"donor": "OH", "B3LYP-D4_lengths_Å": [2.292], "ωB97M-V_bond_orders": [0.08]}, {"donor": "H₂O", "B3LYP-D4_lengths_Å": [2.399, 2.416, 2.418, 2.458, 2.59], "ωB97M-V_bond_orders": [0.06, 0.06, 0.06, 0.05, 0.04]}], "ωB97M-V_charges_e": {"Ca": 1.77, "NO₃": -0.89, "H₂O, on average": -0.01, "OH": -0.82}, "most_positive_proton": {"on": "O", "ωB97M-V_charge_e": 0.429, "B3LYP-D4_bond_length_Å": 0.97}, "ωB97M-V_levels_eV": {"highest filled": -9.973, "lowest empty": 0.503}, "ωB97M-V_dipole_D": 9.28, "ωB97M-V_SMD_solvation_energy_kJ_per_mol": -160.5, "B3LYP-D4_zero_point_energy_kJ_per_mol": 381.4, "symmetry_number": 1, "searched": {"relaxations by the learned potential": 176, "constitutions ranked by DFT": 18, "forms that DFT began to relax": 9}, "other_forms": [{"form": "[Ca(NO₃)(OH)(H₂O)₄]", "spin": "singlet", "shape": "capped trigonal prismatic", "donors": {"O of NO₃": 2, "H₂O": 4, "OH": 1}, "free_energy_above_it_with_no_outer_waters_kJ_per_mol": {"ωB97M-V": 0.3, "PBE0-D3(BJ)": 0.0, "r²SCAN-D4": 1.8, "LC-ωPBE-D3(BJ)": -2.7}}, {"form": "[Ca(NO₃)(OH)(H₂O)₆]", "spin": "singlet", "shape": "dodecahedral", "donors": {"O of NO₃": 1, "H₂O": 6, "OH": 1}, "free_energy_above_it_with_no_outer_waters_kJ_per_mol": {"ωB97M-V": 21.0, "PBE0-D3(BJ)": 17.7, "r²SCAN-D4": 12.0, "LC-ωPBE-D3(BJ)": 23.1}}], "B3LYP-D4_harmonic_wavenumbers_cm⁻¹": "13i 16 38 47 67 69 75 86 94 98 102 106 112 127 130 144 161 162 189 201 211 234 256 260 268 291 300 310 325 363 376 385 392 408 502 510 587 735 741 836 1023 1112 1343 1429 1558 1568 1572 1577 1591 2818 3646 3660 3768 3771 3818 3822 3823 3837 3846 3853", "B3LYP-D4_atoms_Å": "Ca 0.000 0.000 0.000; O 1.030 -1.508 1.707; N 2.021 -1.366 2.470; O 2.703 -0.311 2.405; O 2.318 -2.259 3.274; O 0.278 1.799 -1.842; O 0.080 -1.632 -1.757; O 2.421 0.091 -0.416; O 0.549 1.514 1.801; O -1.694 -1.478 0.892; O -1.833 1.263 -0.547; H 2.854 0.098 0.459; H -2.310 1.907 -0.007; H 0.602 2.476 1.697; H -1.538 -2.341 1.305; H -0.679 1.810 -1.499; H 0.668 -1.566 -2.525; H 0.230 1.535 -2.772; H -0.684 -2.147 -2.059; H 2.770 0.864 -0.884; H 1.403 1.239 2.186; H -2.601 -1.508 0.551", "its_clusters_with_outer_waters": [{"its_form_in_this_cluster": {"form": "[Ca(NO₃)(OH)(H₂O)₄]", "spin": "singlet", "shape": "octahedral", "donors": {"O of NO₃": 1, "H₂O": 4, "OH": 1}}, "hydrogen_bonds_given_to_the_outer_waters": 7, "hydrogen_bonds_taken_from_them": 5, "ωB97M-V_charge_on_them_e": 0.06, "B3LYP-D4_bonds_to_the_centre_Å": {"O of NO₃": [2.389], "OH": [2.28], "H₂O": [2.347, 2.398, 2.401, 2.424]}, "ωB97M-V_chemical_potential_less_that_with_no_outer_waters_kJ_per_mol": -18.9}], "the_first_cluster's_B3LYP-D4_atoms_Å": "Ca 0.000 0.000 0.000; O 1.237 -1.175 1.672; N 1.922 -0.929 2.694; O 2.040 0.240 3.108; O 2.480 -1.876 3.289; O -0.216 1.518 -3.486; O 0.326 -1.824 -1.522; O 2.097 0.702 -0.784; O 0.118 1.814 1.568; O -1.698 -1.307 1.135; O -1.628 0.878 -1.333; H 2.942 0.202 -0.681; H -2.095 1.686 -1.078; H 0.455 2.636 1.126; H -1.435 -2.262 1.234; H -0.791 1.277 -2.692; H 0.558 -1.551 -2.447; H 0.238 0.680 -3.723; H -0.424 -2.465 -1.600; H 2.237 1.480 -1.364; H 0.805 1.541 2.206; H -2.483 -1.315 0.544; O -0.986 -3.919 1.154; H -1.141 -3.973 0.190; H -0.021 -4.038 1.295; O 4.212 -0.953 -0.326; H 3.667 -1.778 -0.389; H 4.447 -0.878 0.611; O 1.707 2.944 -2.296; H 2.227 3.443 -2.943; H 0.989 2.471 -2.810; O -3.282 -1.119 -1.131; H -4.193 -0.883 -1.355; H -2.706 -0.290 -1.292; O 4.118 -3.677 -2.851; H 3.549 -3.602 -2.044; H 3.700 -4.363 -3.392; O 2.589 -3.130 -0.679; H 2.363 -3.594 0.160; H 1.750 -2.694 -0.971; O -1.872 -3.422 -1.506; H -2.502 -2.659 -1.456; H -2.115 -3.925 -2.297; O 1.058 -0.943 -3.980; H 0.739 -1.459 -4.735; H 2.051 -1.012 -4.005; O 3.745 -1.166 -3.886; H 4.186 -1.110 -4.747; H 3.922 -2.087 -3.563; O 1.764 -4.173 1.749; H 2.107 -4.993 2.135; H 2.030 -3.452 2.361; O 0.997 3.973 0.156; H 1.220 3.663 -0.756; H 0.311 4.647 0.034; O -1.680 -0.221 3.699; H -1.748 -0.617 2.801; H -2.101 -0.868 4.283"}], "run_times": ["a search by a learned potential (OrbMol-v2, with a cheap continuum), with single points by B3LYP-D4 in C-PCM water in PySCF, 2 runs (3 to 29 atoms): 18 to 517 s each on 8 vCPUs (AMD EPYC, Intel Xeon).", "relaxation of the likeliest forms by B3LYP-D4 in C-PCM water, in PySCF (29 atoms): 784 s on 16 vCPUs (AMD EPYC).", "a search by a learned potential (OrbMol-v2, with a cheap continuum), with single points and forces by B3LYP-D4 in C-PCM water in PySCF, 3 runs (25 to 29 atoms): 730 to 970 s each on 8 vCPUs (AMD EPYC).", "relaxation of the likeliest forms by B3LYP-D4 in C-PCM water, in PySCF, 2 runs (25 to 26 atoms): 255 to 1,311 s each on 8 vCPUs (AMD EPYC).", "relaxation of the likeliest forms by B3LYP-D4 in C-PCM water, in PySCF (3 atoms): 17 s on 4 vCPUs (AMD EPYC).", "vibrations by B3LYP-D4 in C-PCM water, in PySCF (3 atoms): 5 s on 4 vCPUs (AMD EPYC).", "def2-TZVPD single points in PySCF, in four functionals in SMD water, and in ωB97M-V also in C-PCM and a vacuum, 9 runs (3 to 26 atoms): 11 to 1,208 s each on 4 vCPUs (AMD EPYC, Intel Xeon).", "vibrations by B3LYP-D4 in C-PCM water, in PySCF, 6 runs (19 to 26 atoms): 295 to 1,224 s each on 16 vCPUs (AMD EPYC, Intel Xeon).", "a search of outer waters by a learned potential (OrbMol-v2, with a cheap continuum), 4 runs (58 to 62 atoms): 866 to 1,478 s each on 32 vCPUs (AMD EPYC, Intel Xeon).", "relaxation with outer waters by B3LYP-D4 in C-PCM water, in PySCF, 2 runs (58 to 59 atoms): 772 to 1,303 s each on 16 vCPUs (AMD EPYC).", "def2-TZVPD single points in PySCF, in three functionals in SMD water, 3 runs (58 to 62 atoms): 859 to 938 s each on 32 vCPUs (Intel Xeon).", "relaxation with outer waters by B3LYP-D4 in C-PCM water, in PySCF, 2 runs (61 to 62 atoms): 676 to 824 s each on 32 vCPUs (AMD EPYC, Intel Xeon).", "vibrations with outer waters by B3LYP-D4 in C-PCM water, in PySCF, 6 runs (58 to 59 atoms): 1,670 to 3,113 s each on 32 vCPUs (AMD EPYC, Intel Xeon)."]}